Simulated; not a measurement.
{"formula": "Tl6SeI4", "space_group": "P4/mnc", "property": "the gap in a hybrid made for molecules, with unscreened exchange at long range", "method": {"name": "a long-range corrected hybrid, starting from the crystal as relaxed in r²SCAN+rVV10", "program": "dft", "settings": {"hybrid": "CAM-B3LYP"}, "run_in": "CAM-B3LYP", "as_run": ["The DFT code calculated the crystal as relaxed in r²SCAN+rVV10, with no atom moved, in CAM-B3LYP, which has 19% exact exchange at short range and 65% at long range, with parameters fitted to molecules."], "in_general": "CAM-B3LYP (Yanai et al., 2004) and LC-ωPBE (Vydrov and Scuseria, 2006) lack a crystal's screening. Spin–orbit coupling and zero-point motion are left out. Allowing for those, in our tests CAM-B3LYP's gaps were 1 to 3 eV too wide in semiconductors and main-group oxides, and LC-ωPBE's 4 to 5, reaching 5 and 7 with partly filled d shells. CAM-B3LYP was within about 1 eV in alkali halides and alkaline-earth fluorides. The DFT code gives the levels and the moments. Our own scripts find the band edges, taking levels between the k-mesh's points from a like hybrid of shorter range.", "caveats": ["Spin–orbit coupling, which is left out, may narrow this gap. In our tests on 202 insulators with thallium, pooled over methods from PBE and r²SCAN to hybrids and G₀W₀, it took 0.15 eV off the gap in the median, and up to 1.0."]}, "notes": ["The DFT code calculated the crystal as relaxed in r²SCAN+rVV10, with no atom moved, in CAM-B3LYP, which has 19% exact exchange at short range and 65% at long range, with parameters fitted to molecules."], "structure": {"cell": {"a": 9.126, "c": 9.696}, "sites": [["Tl", "4e", 0, 0, 0.3064], ["Tl", "8h", 0.1106, 0.3181, 0], ["Se", "2a", 0, 0, 0], ["I", "8g", 0.1632, 0.6632, 0.25]], "relaxed_in": "r²SCAN+rVV10", "starting_structure": "a measured one from the Crystallography Open Database"}, "values": {"band_gap_by_CAM-B3LYP_in_eV": 4.24}, "notes_on_the_results": {"notes": ["Band gap (CAM-B3LYP): 4.24 eV, direct, at Γ. Spin–orbit coupling, which is left out, may narrow this gap. In our tests on 202 insulators with thallium, pooled over methods from PBE and r²SCAN to hybrids and G₀W₀, it took 0.15 eV off the gap in the median, and up to 1.0. r²SCAN+rVV10's own gap is 1.67 eV, and direct."]}, "run_times": {"this_calculation": ["CAM-B3LYP single point (22 atoms, 3×3×3 k-mesh): 2.9 min on 32 vCPUs (AMD EPYC).", "The DFT code, double-range-separated hybrid single point with band energies (22 atoms, 3×3×3 k-mesh, bands at 2 k-points): 1.9 min on 32 vCPUs (AMD EPYC).", "Together these used 2.6 vCPU-hours."]}}